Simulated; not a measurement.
{"material": "amorphous SiO₂/largely crystalline HfO₂ with an oxide layer of 75% Zr and 25% Sc", "family": "dipole layers between amorphous silica and largely crystalline hafnia", "design": {"dopant": "Zr", "codopant": "Sc", "share": 25}, "added_cations_1e14_per_cm2": {"Sc": 1.81, "Zr": 5.44}, "method": "Learned potentials made this structure. NEP89 quenched the two films, and PET-MAD relaxed them, and then, with every mass set to 25 u, melted the middle of the stack at 5000 K, held it at 3200 K for 4.5 ps, cooled it to 1400 K in 9 ps and then to 100 K, and relaxed it. r²SCAN at 500 eV (PAW, Γ point, dipole correction) then relaxed it for up to 12 steps, towards 0.12 eV/Å. Atoms tagged 0 stayed where the potentials put them, and those tagged 2 moved as one body. The undoped stacks' and crystalline oxides' values were calculated beforehand in the DFT code, with the same PAW files. A threshold shift is the vacuum step of a blank, which is the same stack with a layer of HfO₂, less this stack's.", "check_against_measurements": "This method missed its check: for six elements, differences between mean shifts were 0.32 V off, where 0.25 was allowed and predicting no change gives 0.44. That supports a large change's direction, and not its size. The other quantities are unchecked. Measured with Sc alone, in other stacks: −0.05 V for a whole film of its oxide, with fixed charge taken out (Adachi et al., ECS Transactions 11(4), 157, 2007). No measured shift was compared for Zr.", "limits": "There is no silicon channel, gate metal or fixed charge, and the layer was put at the interface by hand. The potentials have no explicit long-range electrostatics. PET-MAD's energies favour large dipoles more than r²SCAN's do, so it probably exaggerates differences between layers. The slab's free faces can set its gap. The melt's height is fixed by an assumed volume for each oxide, which the added thickness mostly repeats.", "note": "This is one small glass. Its step scatters from glass to glass by 0.6 to 1.2 V, depending on the layer, so only the mean of many is a prediction. A state's shares are as the DFT code divides it among the atoms, and another division would give other shares.", "zero_of_the_shifts": "The blank only adds HfO₂ to HfO₂, which should shift nothing, yet its vacuum step lies 0.26 ± 0.05 V from that of the stack with no layer, for an unknown cause. So the zero of these shifts is unsure by about that much, and those from the blank were mostly more negative than the measured ones. This layer's mean shift is negative from the blank and positive from the stack with no layer, so the calculation doesn't show which way it moves a threshold.", "threshold_shift_of_all_cells_V": {"mean": -0.095, "standard_error": 0.066, "cells": 127, "mean_from_the_stack_with_no_layer": 0.167}, "r2SCAN": {"vacuum_step_hafnia_less_silica_eV": -2.416, "slab_gap_eV": 4.269, "highest_filled_state_shares": {"Si": 0.02, "O": 0.96, "Hf": 0.0, "Zr": 0.01, "Sc": 0.01}, "lowest_empty_state_shares": {"Si": 0.0, "O": 0.39, "Hf": 0.59, "Zr": 0.02, "Sc": 0.0}, "threshold_shift_V": 0.722, "largest_force_left_eV_per_angstrom": 0.053, "dopants": {"Sc": {"effective_coordination_number": 5.09, "oxygen_bond_angstrom": 2.092, "share_of_its_oxygens_on_Si": 0.56, "share_of_its_oxygens_on_Hf": 0.11}, "Zr": {"effective_coordination_number": 4.9, "oxygen_bond_angstrom": 2.063, "share_of_its_oxygens_on_Si": 0.52, "share_of_its_oxygens_on_Hf": 0.36}}, "Si_O_Si_bridges": 39, "oxygens_on_one_Si": 18, "O_O_bonds": 0}, "structure_from_the_learned_potentials": {"cell_angstrom": [10.5, 10.5, 29.0], "elements": "Si O O O O O Si O O O O O Si Si O Si O O O Si O O O Si O Si Si Si O O Si Si O Si Si Si O O O Si Si O Si O O Si O O O O O Si O Si O O O O Si O Si O Si O O O O O O O O O O O O O O O Hf Hf O O O O O Hf Hf Hf Hf O O O O O O O Hf O Hf Hf O Hf O Hf Hf O O O O O Hf O O O O O O Hf O O O Hf O O Hf Hf O Hf O O Hf O Hf Hf O Hf O O O O O O Hf Hf Zr Zr O O O O O O Zr O Zr Sc Sc O O O Zr O Zr O O O O", "tags": "11011111001111111000010010000111011000100000100000101010101000101110011111122212122121211121221121222221222111211212211212111112221221221112221111111111111111111111111", "positions_angstrom": [[9.857, 2.924, 11.357], [1.16, 6.151, 12.428], [5.498, 1.942, 7.736], [5.306, 8.307, 12.07], [9.185, 1.954, 12.48], [3.361, 7.408, 10.391], [2.352, 6.631, 9.374], [3.203, 4.469, 11.844], [8.62, 5.064, 6.637], [3.021, 6.167, 7.943], [1.902, 1.158, 12.24], [7.85, 0.525, 14.069], [3.762, 8.342, 11.679], [6.544, 4.867, 14.142], [2.888, 8.094, 12.996], [5.279, 3.545, 16.435], [9.296, 6.7, 11.537], [2.45, 4.68, 5.734], [6.457, 4.384, 7.965], [3.416, 8.642, 6.198], [3.221, 0.674, 7.376], [8.41, 5.887, 9.102], [1.993, 8.897, 6.993], [6.089, 3.212, 6.914], [0.192, 8.757, 12.303], [8.752, 9.887, 7.259], [2.376, 6.126, 6.428], [6.188, 8.374, 7.748], [5.011, 3.895, 5.911], [3.576, 1.553, 9.824], [1.681, 4.893, 11.58], [3.307, 1.098, 11.376], [9.232, 0.253, 5.959], [8.368, 5.592, 10.705], [10.42, 7.161, 12.659], [0.744, 7.982, 7.52], [3.233, 3.182, 7.729], [9.786, 8.64, 7.431], [1.099, 7.626, 9.056], [7.53, 5.58, 7.752], [8.826, 3.444, 6.538], [0.48, 1.343, 7.576], [0.002, 1.269, 6.017], [3.533, 9.895, 5.167], [1.681, 5.305, 10.016], [3.462, 3.5, 6.13], [7.404, 2.807, 6.066], [4.726, 8.61, 7.131], [8.807, 0.345, 8.578], [3.287, 2.171, 5.223], [10.13, 7.117, 14.261], [3.953, 1.818, 8.278], [0.693, 3.645, 11.903], [2.821, 0.724, 5.77], [2.985, 3.32, 14.139], [9.991, 2.781, 5.61], [4.34, 2.059, 12.205], [9.069, 2.975, 8.08], [7.527, 9.51, 14.716], [6.768, 6.92, 7.33], [9.789, 1.638, 8.637], [0.836, 6.633, 6.59], [3.986, 3.521, 12.897], [7.237, 9.408, 7.085], [3.449, 9.959, 11.377], [10.258, 1.912, 10.147], [8.822, 4.062, 10.9], [3.229, 7.18, 5.516], [1.272, 0.677, 5.256], [6.929, 6.089, 11.2], [8.013, 4.434, 13.629], [6.239, 8.463, 9.358], [8.911, 5.42, 20.25], [8.79, 3.46, 18.134], [8.823, 1.792, 20.169], [10.031, 5.347, 23.784], [1.974, 5.352, 23.823], [7.542, 3.604, 22.015], [2.39, 1.694, 18.42], [0.826, 0.097, 23.404], [9.173, 0.152, 18.132], [10.069, 3.596, 21.826], [1.976, 8.846, 23.823], [3.895, 6.983, 18.123], [4.776, 5.358, 23.765], [10.271, 0.27, 19.794], [3.407, 8.851, 22.288], [9.871, 3.677, 19.691], [2.45, 5.5, 18.317], [3.785, 8.898, 19.984], [4.778, 1.858, 23.766], [1.522, 10.29, 19.045], [10.068, 7.098, 21.827], [4.817, 7.103, 21.806], [3.559, 5.388, 20.161], [1.488, 7.457, 19.107], [8.659, 5.354, 22.311], [4.619, 2.108, 16.05], [8.659, 1.854, 22.311], [0.827, 7.099, 23.405], [7.544, 7.106, 22.015], [6.067, 0.106, 23.398], [4.776, 8.856, 23.762], [2.605, 8.803, 18.105], [0.828, 3.598, 23.406], [2.288, 0.098, 22.005], [4.816, 3.602, 21.81], [3.821, 0.169, 17.933], [6.406, 7.491, 17.625], [5.981, 3.241, 17.874], [6.069, 3.605, 23.398], [4.544, 5.016, 16.473], [6.417, 8.787, 19.851], [7.216, 5.356, 23.828], [3.643, 1.714, 20.126], [2.291, 3.602, 22.008], [10.032, 8.855, 23.783], [7.777, 8.908, 18.255], [8.235, 9.736, 10.986], [1.978, 1.848, 23.823], [6.167, 1.869, 19.878], [6.069, 7.106, 23.395], [3.21, 3.575, 18.318], [0.237, 0.023, 14.284], [5.224, 7.055, 19.709], [5.09, 7.037, 16.249], [1.421, 1.442, 16.631], [3.408, 1.851, 22.291], [7.219, 1.858, 23.833], [7.541, 0.108, 22.016], [4.944, 3.635, 19.683], [7.216, 8.857, 23.829], [3.407, 5.353, 22.291], [5.153, 0.07, 19.665], [2.288, 7.101, 22.004], [8.659, 8.857, 22.309], [9.176, 8.855, 20.044], [8.539, 9.207, 15.992], [6.06, 5.294, 19.727], [4.815, 0.104, 21.81], [10.036, 1.848, 23.779], [10.067, 0.095, 21.824], [10.148, 6.934, 19.684], [7.602, 1.892, 18.301], [10.114, 0.542, 16.156], [9.179, 10.259, 12.528], [1.44, 6.216, 16.691], [6.512, 0.041, 18.01], [9.27, 7.355, 17.891], [3.037, 0.275, 14.564], [8.244, 1.619, 16.309], [5.367, 4.282, 13.206], [0.002, 7.454, 16.196], [7.94, 8.712, 13.357], [4.454, 0.07, 15.875], [1.711, 1.925, 14.428], [1.877, 9.74, 13.18], [6.561, 3.73, 15.402], [0.761, 2.14, 19.486], [5.994, 9.385, 15.206], [8.391, 2.589, 14.477], [3.755, 8.623, 16.309], [6.994, 8.124, 11.175], [0.722, 5.081, 19.226], [0.916, 9.124, 16.696], [10.26, 2.472, 14.972], [6.214, 6.334, 14.719]]}, "structure_after_r2SCAN": {"cell_angstrom": [10.5, 10.5, 29.0], "elements": "Si O O O O O Si O O O O O Si Si O Si O O O Si O O O Si O Si Si Si O O Si Si O Si Si Si O O O Si Si O Si O O Si O O O O O Si O Si O O O O Si O Si O Si O O O O O O O O O O O O O O O Hf Hf O O O O O Hf Hf Hf Hf O O O O O O O Hf O Hf Hf O Hf O Hf Hf O O O O O Hf O O O O O O Hf O O O Hf O O Hf Hf O Hf O O Hf O Hf Hf O Hf O O O O O O Hf Hf Zr Zr O O O O O O Zr O Zr Sc Sc O O O Zr O Zr O O O O", "tags": "11011111001111111000010010000111011000100000100000101010101000101110011111122212122121211121221121222221222111211212211212111112221221221112221111111111111111111111111", "positions_angstrom": [[9.864, 2.834, 11.341], [1.353, 6.031, 12.445], [5.498, 1.942, 7.736], [5.389, 8.313, 12.014], [9.231, 1.808, 12.437], [3.403, 7.307, 10.38], [2.346, 6.59, 9.368], [3.233, 4.216, 11.719], [8.62, 5.064, 6.637], [3.021, 6.167, 7.943], [1.94, 1.07, 12.225], [7.959, 0.312, 13.982], [3.844, 8.257, 11.632], [6.6, 4.663, 14.047], [3.021, 7.992, 12.98], [5.313, 3.295, 16.339], [9.483, 6.473, 11.474], [2.45, 4.68, 5.734], [6.457, 4.384, 7.965], [3.416, 8.642, 6.198], [3.221, 0.674, 7.376], [8.397, 5.862, 9.115], [1.993, 8.897, 6.993], [6.089, 3.212, 6.914], [0.304, 8.58, 12.251], [8.752, 9.887, 7.259], [2.376, 6.126, 6.428], [6.188, 8.374, 7.748], [5.011, 3.895, 5.911], [3.582, 1.52, 9.82], [1.737, 4.766, 11.529], [3.335, 0.994, 11.343], [9.232, 0.253, 5.959], [8.423, 5.477, 10.697], [10.553, 6.985, 12.598], [0.744, 7.982, 7.52], [3.233, 3.182, 7.729], [9.786, 8.64, 7.431], [1.11, 7.609, 9.06], [7.53, 5.58, 7.752], [8.826, 3.444, 6.538], [0.48, 1.343, 7.576], [0.002, 1.269, 6.017], [3.533, 9.895, 5.167], [1.68, 5.247, 9.989], [3.462, 3.5, 6.13], [7.404, 2.807, 6.066], [4.726, 8.61, 7.131], [8.807, 0.345, 8.578], [3.287, 2.171, 5.223], [10.184, 6.912, 14.177], [3.953, 1.818, 8.278], [0.669, 3.596, 11.896], [2.821, 0.724, 5.77], [3.072, 3.19, 14.093], [9.991, 2.781, 5.61], [4.418, 1.867, 12.204], [9.069, 2.975, 8.08], [7.607, 9.296, 14.606], [6.768, 6.92, 7.33], [9.789, 1.638, 8.637], [0.836, 6.633, 6.59], [4.046, 3.354, 12.823], [7.237, 9.408, 7.085], [3.442, 9.853, 11.313], [10.319, 1.86, 10.128], [8.778, 3.914, 10.855], [3.229, 7.18, 5.516], [1.272, 0.677, 5.256], [7.03, 6.022, 11.28], [8.092, 4.252, 13.594], [6.236, 8.435, 9.355], [8.984, 5.138, 20.136], [8.866, 3.187, 18.01], [8.875, 1.52, 20.053], [10.104, 5.067, 23.664], [2.047, 5.073, 23.704], [7.615, 3.325, 21.896], [2.448, 1.419, 18.335], [0.899, -0.183, 23.284], [9.229, -0.117, 18.022], [10.141, 3.317, 21.707], [2.048, 8.566, 23.704], [3.943, 6.731, 18.016], [4.848, 5.079, 23.646], [10.328, -0.001, 19.675], [3.479, 8.572, 22.169], [9.94, 3.403, 19.568], [2.523, 5.222, 18.186], [3.852, 8.618, 19.884], [4.85, 1.578, 23.647], [1.593, 10.013, 18.973], [10.141, 6.819, 21.708], [4.89, 6.824, 21.687], [3.614, 5.119, 20.038], [1.552, 7.176, 19.02], [8.732, 5.075, 22.192], [4.634, 1.863, 15.997], [8.731, 1.575, 22.191], [0.899, 6.82, 23.286], [7.617, 6.827, 21.896], [6.14, -0.173, 23.279], [4.848, 8.576, 23.643], [2.643, 8.531, 17.998], [0.9, 3.318, 23.286], [2.361, -0.181, 21.886], [4.889, 3.322, 21.691], [3.874, -0.108, 17.841], [6.443, 7.242, 17.526], [6.06, 3.005, 17.76], [6.141, 3.326, 23.279], [4.575, 4.764, 16.404], [6.485, 8.527, 19.751], [7.288, 5.076, 23.708], [3.706, 1.438, 20.024], [2.363, 3.322, 21.889], [10.104, 8.575, 23.663], [7.837, 8.64, 18.147], [8.402, 9.568, 10.891], [2.05, 1.568, 23.704], [6.219, 1.603, 19.761], [6.141, 6.826, 23.276], [3.272, 3.293, 18.218], [0.321, -0.158, 14.201], [5.28, 6.8, 19.592], [5.119, 6.784, 16.162], [1.455, 1.195, 16.57], [3.48, 1.571, 22.172], [7.291, 1.578, 23.714], [7.613, -0.172, 21.897], [5.007, 3.373, 19.564], [7.288, 8.578, 23.71], [3.479, 5.074, 22.171], [5.213, -0.2, 19.551], [2.36, 6.822, 21.884], [8.731, 8.577, 22.19], [9.231, 8.578, 19.933], [8.609, 8.968, 15.881], [6.111, 5.035, 19.62], [4.888, -0.175, 21.69], [10.108, 1.568, 23.66], [10.139, -0.185, 21.705], [10.208, 6.653, 19.562], [7.661, 1.634, 18.189], [10.165, 0.308, 16.056], [9.298, 10.098, 12.447], [1.539, 6.002, 16.578], [6.568, -0.225, 17.898], [9.316, 7.087, 17.785], [3.086, 0.113, 14.517], [8.287, 1.372, 16.209], [5.424, 4.147, 13.07], [0.058, 7.198, 16.1], [8.041, 8.52, 13.238], [4.522, -0.175, 15.787], [1.781, 1.786, 14.385], [1.967, 9.604, 13.117], [6.556, 3.476, 15.264], [0.821, 1.858, 19.396], [6.074, 9.193, 15.081], [8.459, 2.393, 14.414], [3.817, 8.384, 16.206], [7.069, 8.042, 11.12], [0.768, 4.801, 19.049], [0.965, 8.87, 16.613], [10.324, 2.278, 14.92], [6.282, 6.113, 14.666]]}, "run_times": ["melt and quench of 2 cells with the learned potential PET-MAD, 64 runs (167 atoms): 2,352 to 5,204 s each on 4 vCPUs (AMD EPYC, Intel Xeon).", "r²SCAN relaxation, 128 runs (167 atoms): 99 to 1,208 s each on 16 vCPUs (AMD EPYC, Intel Xeon).", "HSE06 single point, 4 runs (167 atoms): 460 to 646 s each on 16 vCPUs (AMD EPYC)."]}